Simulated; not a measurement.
{"formula": "Ca3SiH2", "space_group": "Cmcm", "property": "band gap", "method": {"name": "HSE06, without phonons or spin–orbit coupling, but for the values that name the coupling", "program": "dft", "known_error": "In our tests on 27 semiconductors to which it gave under 1 eV, HSE06 missed the measured gap by 0.2 eV on average."}, "structure": {"cell": {"a": 8.691, "b": 11.344, "c": 4.932}, "sites": [["Ca", "4c", 0, 0.1115, 0.25], ["Ca", "8g", 0.1995, 0.3819, 0.25], ["Si", "4c", 0, 0.7029, 0.25], ["H", "8e", 0.1564, 0, 0]], "relaxed_in": "r²SCAN", "starting_structure": "a calculated one, made by putting other elements into a structure from the Materials Project or the Crystallography Open Database and relaxing it with the learned potential PET-OMat"}, "values": {"band_gap_eV": 0.81, "gap_type": "direct", "valence_top_at": "Γ", "conduction_bottom_at": "Γ", "least_direct_gap_eV": 0.81, "band_gap_with_spin_orbit_eV": 0.81}, "ground_state": {"method": "r²SCAN", "program": "dft", "energy_above_hull_meV_per_atom": 25, "band_gap_eV": 0.59, "magnetic_order": "none"}, "notes_on_the_results": {"notes": ["Spin–orbit coupling doesn't change the gap in r²SCAN on this structure, and so is taken not to change HSE06's."]}, "run_times": {"this_property": ["HSE06 single point with band energies (12 atoms, 54 k-points, bands at 4 k-points): 22 s on 16 vCPUs (AMD EPYC).", "r²SCAN+SOC single point with band energies (12 atoms, 54 k-points, with a search for the band edges over many further k-points): 13 s on 16 vCPUs (Intel Xeon).", "Together these used 9.3 vCPU-minutes.", "Of these, the runs added for a study of the band edges with spin–orbit coupling (methods run: r²SCAN+SOC) used 3.5 vCPU-minutes.", "A calculation may also rest on runs that weren't added for it."]}}